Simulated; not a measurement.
{"formula": "Bi14O16(SeO4)5", "space_group": "C2", "property": "point defect", "of": {"defect": "Sn on Bi's site", "site": ["Bi", "4c", 0.2441, 0, 0.8178]}, "method": {"name": "HSE06 supercell at one k-point, with the atoms held where r²SCAN left them after a search in PBEsol, and corrected for its size", "program": "VASP 6.6.1, with our DFT code for the band gap and the permittivities, and pydefect 0.10.1 for the correction", "known_error": "Twenty donors' levels were 0.13 eV from measured ones on average, but the eight deeper than 0.1 eV were 0.3 off and the worst 1.2."}, "notes": ["Only the nearest neighbours are listed, so longer bonds may be left out.", "In such a compound of Bi, HSE06's gap may be too wide as well as too narrow, and the levels' depths err with it.", "The remaining notes are on the crystal's structure and ground state.", "With spin–orbit coupling a gap in r²SCAN is usually too narrow, so it needn't be nearer the real one than the gap without."], "caution": "Some of these results are doubtful; see the notes after them.", "structure": {"cell": {"a": 35.095, "b": 5.72, "c": 8.316, "beta": 101.44}, "sites": [["Bi", "4c", 0.0262, 0.0028, 0.3217], ["Bi", "4c", 0.0513, 0.499, 0.6129], ["Bi", "4c", 0.1021, 0.4945, 0.2621], ["Bi", "4c", 0.1314, 0.9895, 0.5538], ["Bi", "4c", 0.1788, 0.0031, 0.2172], ["Bi", "4c", 0.2107, 0.5707, 0.5323], ["Bi", "4c", 0.2441, 0, 0.8178], ["Se", "2a", 0, 0.4949, 0], ["Se", "4c", 0.0796, 0.0038, 0.938], ["Se", "4c", 0.1682, 0.5238, 0.893], ["O", "2b", 0, 0.2317, 0.5], ["O", "2b", 0, 0.7249, 0.5], ["O", "4c", 0.0132, 0.3366, 0.8538], ["O", "4c", 0.0356, 0.6575, 0.1016], ["O", "4c", 0.0443, 0.8658, 0.8116], ["O", "4c", 0.0669, 0.1319, 0.0991], ["O", "4c", 0.0732, 0.2731, 0.4307], ["O", "4c", 0.0778, 0.7592, 0.4444], ["O", "4c", 0.0967, 0.1939, 0.823], ["O", "4c", 0.1139, 0.8183, 0.0203], ["O", "4c", 0.1344, 0.5819, 0.7304], ["O", "4c", 0.1479, 0.2227, 0.3695], ["O", "4c", 0.1519, 0.7395, 0.3828], ["O", "4c", 0.1575, 0.4089, 0.0602], ["O", "4c", 0.1938, 0.7643, 0.9525], ["O", "4c", 0.1997, 0.9244, 0.6181], ["O", "4c", 0.1992, 0.3426, 0.8296], ["O", "4c", 0.2295, 0.7376, 0.3308], ["O", "4c", 0.232, 0.2197, 0.3066]], "relaxed_in": "r²SCAN", "starting_structure": "a guess, made by putting other elements into another crystal's structure, and relaxing or resizing it with learned potentials"}, "values": {"host_band_gap_eV": 3.86, "stable_charges": null, "transition_levels": [{"charges": "+1/-1", "above_valence_band_eV": null, "below_conduction_band_eV": null}]}, "ground_state": {"method": "r²SCAN", "program": "our DFT code", "energy_above_hull_meV_per_atom": 0, "magnetic_order": "none"}, "notes_on_the_results": {"notes": ["Charges from +1 to −1 were calculated, in a supercell of 110 atoms whose images lie 10.1 Å apart. There, at one mean-value k-point, away from Γ, VASP relaxed twelve defect structures with PBEsol, and then, with r²SCAN, the best at each charge that the defect held. A relaxation stops, often at its first step in the second functional, once it is predicted to gain under 4 meV more in the first or 8 meV in the second, and that gain is counted. One that runs out of steps may have up to 50 meV left. The size correction (after Kumagai and Oba) uses a static permittivity of 22 to 47 by axis. Of three sites it is on the one that is lowest at a charge of −1, by 0.73 and 0.80 eV in PBEsol. Its other charges were started only there, and on another site its levels may differ. Of the seven sites that Bi has, only three were calculated.", "VASP then ran HSE06 on two of the defect's structures and on the perfect cell, with the atoms held. Those are the states that were stable in r²SCAN or might become so, and the hybrid hasn't tested any other charge. The valence-band top is the perfect cell's highest level, moved by r²SCAN's step from its k-point to the true top, and the gap of 3.9 eV is HSE06's by our DFT code. These values leave out spin–orbit coupling, which narrows the ground state's gap by 0.38 eV.", "As the Fermi level rises through the gap, the defect's charge seems to go from +1 to −1. (+1/−1) isn't settled: at a charge of 0, the search for a trapped hole found only one that has at most a quarter of its orbital on any one atom, and whose depth this method can't give. Such a carrier can still be a small polaron that one atom shares with its neighbours. By r²SCAN or r²SCAN+rVV10, with the self-interaction taken out, most that we examined had over two thirds of their orbital on seven atoms. Whatever that state's energy, the charges +1 and −1 cross 1.77 eV above the valence-band top and 2.08 eV below the conduction-band bottom, so the acceptor level is at least that deep. The charge of +1 may not be stable at all, since the state at a charge of 0 may lie lower.", "Counting from the valence-band top, the study from r²SCAN's energies, in the same gap, has (+1/−1) unsettled at 1.65 eV. Not all of that study's levels are settled.", "At a charge of −1, it has 5 O at 1.96 to 2.27 Å, where Bi had 4 O at 2.09 to 2.53 Å, and one O atom has moved 1.6 Å off its site. At a charge of +1, it has 6 O at 1.99 to 2.20 Å, where Bi had 4 O at 2.09 to 2.53 Å, and one O atom has moved 1.5 Å towards the defect's site.", "At a charge of −1, HSE06 leaves a force of 0.7 eV/Å, net of any in the perfect cell, on an atom, so that state might gain up to some tenths of an eV by relaxing.", "The remaining notes are on the crystal's structure and ground state.", "The ground state's band edges weren't searched for again with spin–orbit coupling, so its gap with that may be too wide.", "Without spin–orbit coupling, a wide gap in r²SCAN of an oxide of Bi is typically within about 10% of the measured edge of absorption."]}, "run_times": {"this_property": ["Our DFT code, r²SCAN single point (55 atoms, 60 k-points): 39 s on 16 vCPUs (AMD EPYC).", "Our DFT code, HSE06 single point with band energies (55 atoms, 15 k-points, bands at 3 k-points): 7.6 min on 32 vCPUs (AMD EPYC).", "Our DFT code, r²SCAN single point with band energies (55 atoms, 25 k-points, bands at 4 k-points): 28 s on 16 vCPUs (AMD EPYC).", "Our DFT code, r²SCAN DFPT Γ-point phonons, permittivity and Born charges with their ground state (55 atoms, 15 k-points, further k-points of its own for the field's response): 10 min on 16 vCPUs (AMD EPYC).", "Our DFT code, r²SCAN DFPT Γ-point phonons with their ground state (55 atoms, 60 k-points): 51 min on 16 vCPUs (AMD EPYC).", "pydefect, finite-size charge corrections, 21 runs: 2 to 6 s each on 4 vCPUs, summing to 66 s.", "Its runs, timed or not, include those on the perfect crystal, and the semilocal search for the defect's structures."]}}